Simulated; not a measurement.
{"formula": "Li5SbO5", "space_group": "C2/m", "property": "refractive index and optical absorption", "method": {"name": "r²SCAN by independent particles, moved to HSE06's gap, without excitons, local fields, phonons or spin–orbit coupling", "program": "dft", "known_error": "In our tests on 54 crystals with direct gaps over 1.2 eV, it missed the refractive index measured below the gap by 3% on average, while Abbe numbers were about a quarter too high, and absorption near the edge was often only half the measured."}, "notes": ["If p, d or f levels of Sb form a band edge, spin–orbit coupling mixes them, which can brighten a weak or forbidden transition, though not one that parity forbids, and can shrink the spread between polarisations.", "The remaining notes are on the crystal's structure and ground state.", "The gap in r²SCAN is typically 20 to 30% too narrow, by our tests."], "values": {"refractive_index_at_long_wavelengths": 1.71, "electronic_permittivity": 2.93, "refractive_index_at_589_nm": 1.73, "birefringence_at_long_wavelengths": 0.008, "birefringence_at_589_nm": 0.008, "abbe_number": 47, "onset_of_direct_absorption_at_1_per_μm_eV": 5.66, "onset_above_band_gap_eV": 0.7, "onset_of_direct_absorption_at_10_per_μm_eV": 5.99, "direct_absorption_at_589_nm_per_μm": 0, "efficiency_of_an_ideal_solar_cell_0.5_μm_thick_by_direct_absorption_percent": 0.0}, "structure": {"cell": {"a": 9.676, "b": 4.006, "c": 5.794, "beta": 108.88}, "sites": [["Li", "2a", 0, 0, 0], ["Li", "4i", 0.2867, 0, 0.1555], ["Li", "4i", 0.3108, 0, 0.6401], ["Sb", "2c", 0, 0, 0.5], ["O", "2d", 0, 0.5, 0.5], ["O", "4i", 0.1446, 0, 0.3264], ["O", "4i", 0.1571, 0, 0.8174]], "relaxed_in": "r²SCAN", "starting_structure": "a measured one from the Crystallography Open Database"}, "ground_state": {"method": "r²SCAN", "program": "dft", "energy_above_hull_meV_per_atom": 0, "magnetic_order": "none"}, "notes_on_the_results": {"notes": ["Every transition is moved up by 1.11 eV, which makes the least direct gap 5.31 eV, as in HSE06. The band gap in HSE06 is 4.96 eV, and without phonons nothing is absorbed between the two.", "The transition across r²SCAN's least direct gap, at Γ, is forbidden or nearly so: its Kane energy 2|p|²/m is under 0.01 eV. The first transition at that point whose mean Kane energy is 1 eV or more lies 0.35 eV higher.", "Direct absorption that is under 1 per μm, but can still matter in a thick piece, begins at the least direct gap of 5.31 eV.", "Some polarisation reaches 1 per μm at 5.58 eV, and at 5.74 eV all of them do, a spread of 0.16 eV. The first polarisation lies at 13° from c and the last along b, 90° apart.", "Up to 12 eV, the mean ε₂, smoothed, has peaks of 2.0 at 7.9 eV and 4.5 at 10.8 eV.", "The onsets share the error of HSE06's gap. In our tests on crystals other than halides to which it gave 4 to 6 eV, HSE06 missed 14 measured band gaps by 0.4 eV on average, nearly always too narrow, and 28 edges of absorption by as much, either way."]}, "run_times": {"this_property": ["HSE06 single point with band energies (11 atoms, 50 k-points, bands at 6 k-points): 11 s on 16 vCPUs (AMD EPYC).", "r²SCAN single point with independent-particle optics, 2 runs (11 atoms, 200 k-points): 11 s (1 k-point for the optics, 18 empty bands) and 2.0 min (27 empty bands) on 4 vCPUs (AMD EPYC).", "Together these used 12 vCPU-minutes."]}}